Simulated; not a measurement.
{"material": "amorphous Ti₀.₆Mg₀.₄O₁.₆ on 4H-SiC", "family": "amorphous insulators on GaN and silicon carbide", "design": {"channel": "4H-SiC", "host": "Ti", "guest": "Mg", "share": 0.4, "nitrogen": 0}, "what": "one periodic stack of amorphous Ti₀.₆Mg₀.₄O₁.₆ and 4H-SiC(0001), with two interfaces", "formula": "Mg16Ti24C120H24O76Si120", "method": "Quenched from the melt with the learned potential PET-MAD, and partly relaxed in r²SCAN with the channel's inner planes held. The barriers use this stack's line-up, HSE06 edges for the channel, and dielectric-dependent PBE0 edges for the vibrating glass. The channel is two mirrored halves, whose backs are capped with hydrogen and face each other across a gap.", "check_against_measurements": {"summary": "Barriers for holes were compared with 18 photoemission values from three groups, mostly of simple oxides on GaN. A change of insulator within one group's values was 0.63 eV off, against 1.03 eV for predicting no change, but among the metal oxides alone it was hardly better than predicting no change. Barriers for electrons failed the same check (1.6 eV off, no better than no change), and oxynitrides, the interface's own dipole and the other properties are unchecked.", "properties": {"barrier for holes": {"bar": "missed, with an error in a change of 0.63 eV, where 0.5 was allowed and predicting no change gives 1.03", "least_change_taken_as_resolved": "0.65 eV"}}, "failed": {"barrier for electrons": "an error in a change of 1.63 eV, against a bar of 0.50 and 1.60 for predicting no change"}}, "known_limit": "Against 12 measured cases on GaN and SiC, ten of this method's conduction edges were within about 0.8 eV, as often high as low. MgO's was about 3 eV too low, and that of an oxide of Al and Ti 1.5 eV too high. So a change in the barrier for electrons between insulators was no better than predicting none.", "caveats": ["By our own rule, a cell is partly crystallised if its cations' strongest Bragg peak is over half a perfect crystal's. Glassy ones have 0.15 to 0.4 of it, and some lie between.", "The hybrid's gaps of these glasses can miss those of real films by about 2 eV either way. Silica's is 9.9 eV against a measured 8.9 (Afanas'ev and Stesmans, 2000), and MgO's barriers on GaN are 2.3 eV for holes and 0.1 for electrons, against a measured 1.2 and 2.8 (Supardan and colleagues, 2019)."], "quench_ps": 14.4, "partly_crystallised": false, "strongest_bragg_peak_of_the_cations": 0.263, "barriers_ev": {"electrons": -0.008, "holes": 2.053}, "r2scan_gap_at_one_k_point_ev": 1.774, "largest_force_left_ev_angstrom": 0.351, "structure_from_learned_potential": {"lattice_angstrom": [[9.228, 5.328, 0.0], [-9.228, 5.328, 0.0], [0.0, 0.0, 43.264]], "sites_fractional": [["Si", 0.9969, 0.5012, 0.6346], ["Si", 0.1663, 0.8359, 0.6327], ["Si", 1.0, 0.001, 0.6331], ["Si", 0.1682, 0.337, 0.6335], ["Si", 0.3381, 0.6699, 0.6334], ["Si", 0.3362, 0.1672, 0.6328], ["Si", 0.5004, 0.4981, 0.6334], ["Si", 0.6668, 0.8343, 0.6327], ["Si", 0.5003, 0.0006, 0.6321], ["Si", 0.6674, 0.3344, 0.6336], ["Si", 0.8339, 0.6692, 0.6332], ["Si", 0.8322, 0.1676, 0.6342], ["C", 0.1669, 0.6671, 0.6203], ["C", 0.3334, 0.9999, 0.6181], ["C", 0.1679, 0.1683, 0.6196], ["C", 0.3355, 0.5016, 0.619], ["C", 0.5021, 0.8358, 0.6178], ["C", 0.5013, 0.3335, 0.6185], ["C", 0.6665, 0.6667, 0.619], ["C", 0.8341, 0.0017, 0.6189], ["C", 0.6668, 0.1685, 0.6188], ["C", 0.8322, 0.5016, 0.619], ["C", 0.9996, 0.8344, 0.6185], ["C", 0.9998, 0.3355, 0.6197], ["Si", 0.1665, 0.6665, 0.5758], ["Si", 0.3333, 0.9999, 0.5749], ["Si", 0.1668, 0.167, 0.5755], ["Si", 0.3338, 0.5003, 0.5754], ["Si", 0.5004, 0.8338, 0.5748], ["Si", 0.5004, 0.3334, 0.5751], ["Si", 0.6665, 0.6664, 0.5753], ["Si", 0.8334, 0.0004, 0.5753], ["Si", 0.6667, 0.1671, 0.5753], ["Si", 0.833, 0.5001, 0.5753], ["Si", 0.9997, 0.8334, 0.575], ["Si", 0.9998, 0.3338, 0.5757], ["C", 0.1667, 0.5, 0.5608], ["C", 0.3333, 0.8333, 0.5608], ["C", 0.1667, 1.0, 0.5608], ["C", 0.3333, 0.3333, 0.5608], ["C", 0.5, 0.6667, 0.5608], ["C", 0.5, 0.1667, 0.5608], ["C", 0.6667, 0.5, 0.5608], ["C", 0.8333, 0.8333, 0.5608], ["C", 0.6667, 1.0, 0.5608], ["C", 0.8333, 0.3333, 0.5608], ["C", 0.0, 0.6667, 0.5608], ["C", 0.0, 0.1667, 0.5608], ["Si", 0.1667, 0.5, 0.517], ["Si", 0.3333, 0.8333, 0.517], ["Si", 0.1667, 1.0, 0.517], ["Si", 0.3333, 0.3333, 0.517], ["Si", 0.5, 0.6667, 0.517], ["Si", 0.5, 0.1667, 0.517], ["Si", 0.6667, 0.5, 0.517], ["Si", 0.8333, 0.8333, 0.517], ["Si", 0.6667, 1.0, 0.517], ["Si", 0.8333, 0.3333, 0.517], ["Si", 0.0, 0.6667, 0.517], ["Si", 0.0, 0.1667, 0.517], ["C", 0.1667, 0.6667, 0.5024], ["C", 0.3333, 0.0, 0.5024], ["C", 0.1667, 0.1667, 0.5024], ["C", 0.3333, 0.5, 0.5024], ["C", 0.5, 0.8333, 0.5024], ["C", 0.5, 0.3333, 0.5024], ["C", 0.6667, 0.6667, 0.5024], ["C", 0.8333, 0.0, 0.5024], ["C", 0.6667, 0.1667, 0.5024], ["C", 0.8333, 0.5, 0.5024], ["C", 0.0, 0.8333, 0.5024], ["C", 0.0, 0.3333, 0.5024], ["Si", 0.1667, 0.6667, 0.4588], ["Si", 0.3333, 0.0, 0.4588], ["Si", 0.1667, 0.1667, 0.4588], ["Si", 0.3333, 0.5, 0.4588], ["Si", 0.5, 0.8333, 0.4588], ["Si", 0.5, 0.3333, 0.4588], ["Si", 0.6667, 0.6667, 0.4588], ["Si", 0.8333, 0.0, 0.4588], ["Si", 0.6667, 0.1667, 0.4588], ["Si", 0.8333, 0.5, 0.4588], ["Si", 0.0, 0.8333, 0.4588], ["Si", 0.0, 0.3333, 0.4588], ["C", 1.0, 0.5, 0.4444], ["C", 0.1667, 0.8333, 0.4444], ["C", 0.0, 0.0, 0.4444], ["C", 0.1667, 0.3333, 0.4444], ["C", 0.3333, 0.6667, 0.4444], ["C", 0.3333, 0.1667, 0.4444], ["C", 0.5, 0.5, 0.4444], ["C", 0.6667, 0.8333, 0.4444], ["C", 0.5, 1.0, 0.4444], ["C", 0.6667, 0.3333, 0.4444], ["C", 0.8333, 0.6667, 0.4444], ["C", 0.8333, 0.1667, 0.4444], ["Si", 1.0, 0.5, 0.4006], ["Si", 0.1667, 0.8333, 0.4006], ["Si", 0.0, 0.0, 0.4006], ["Si", 0.1667, 0.3333, 0.4006], ["Si", 0.3333, 0.6667, 0.4006], ["Si", 0.3333, 0.1667, 0.4006], ["Si", 0.5, 0.5, 0.4006], ["Si", 0.6667, 0.8333, 0.4006], ["Si", 0.5, 1.0, 0.4006], ["Si", 0.6667, 0.3333, 0.4006], ["Si", 0.8333, 0.6667, 0.4006], ["Si", 0.8333, 0.1667, 0.4006], ["C", 0.1667, 0.6667, 0.386], ["C", 0.3333, 0.0, 0.386], ["C", 0.1667, 0.1667, 0.386], ["C", 0.3333, 0.5, 0.386], ["C", 0.5, 0.8333, 0.386], ["C", 0.5, 0.3333, 0.386], ["C", 0.6667, 0.6667, 0.386], ["C", 0.8333, 0.0, 0.386], ["C", 0.6667, 0.1667, 0.386], ["C", 0.8333, 0.5, 0.386], ["C", 0.0, 0.8333, 0.386], ["C", 0.0, 0.3333, 0.386], ["H", 0.1667, 0.6667, 0.3613], ["H", 0.3333, 0.0, 0.3613], ["H", 0.1667, 0.1667, 0.3613], ["H", 0.3333, 0.5, 0.3613], ["H", 0.5, 0.8333, 0.3613], ["H", 0.5, 0.3333, 0.3613], ["H", 0.6667, 0.6667, 0.3613], ["H", 0.8333, 0.0, 0.3613], ["H", 0.6667, 0.1667, 0.3613], ["H", 0.8333, 0.5, 0.3613], ["H", 0.0, 0.8333, 0.3613], ["H", 0.0, 0.3333, 0.3613], ["Si", 0.999, 0.4993, 0.0005], ["Si", 0.1656, 0.8368, 0.9988], ["Si", 0.0029, 0.0034, 0.9996], ["Si", 0.1675, 0.3336, 0.0004], ["Si", 0.3333, 0.668, 0.9992], ["Si", 0.3339, 0.1665, 0.9992], ["Si", 0.5009, 0.5005, 0.0003], ["Si", 0.667, 0.8349, 0.9999], ["Si", 0.5003, 0.0015, 0.9989], ["Si", 0.6683, 0.3314, 0.9998], ["Si", 0.8358, 0.6676, 0.0002], ["Si", 0.8358, 0.1674, 0.0002], ["C", 0.1659, 0.6687, 0.0133], ["C", 0.3332, 0.0003, 0.0138], ["C", 0.169, 0.1679, 0.0147], ["C", 0.3335, 0.5013, 0.0142], ["C", 0.4997, 0.8344, 0.014], ["C", 0.5011, 0.3323, 0.0138], ["C", 0.668, 0.668, 0.0144], ["C", 0.8352, 0.001, 0.0142], ["C", 0.6682, 0.166, 0.0146], ["C", 0.8329, 0.4992, 0.0147], ["C", 0.0008, 0.836, 0.0144], ["C", 0.0014, 0.3343, 0.0148], ["Si", 0.1666, 0.6674, 0.0577], ["Si", 0.3332, 0.9999, 0.0578], ["Si", 0.1672, 0.1667, 0.0582], ["Si", 0.3333, 0.5004, 0.058], ["Si", 0.4998, 0.8335, 0.0578], ["Si", 0.5001, 0.3328, 0.0579], ["Si", 0.6669, 0.667, 0.058], ["Si", 0.8337, 0.0001, 0.058], ["Si", 0.6669, 0.1664, 0.0581], ["Si", 0.833, 0.4996, 0.0583], ["Si", 0.0003, 0.8341, 0.058], ["Si", 0.0001, 0.3335, 0.0583], ["C", 0.1667, 0.5, 0.0726], ["C", 0.3333, 0.8333, 0.0726], ["C", 0.1667, 1.0, 0.0726], ["C", 0.3333, 0.3333, 0.0726], ["C", 0.5, 0.6667, 0.0726], ["C", 0.5, 0.1667, 0.0726], ["C", 0.6667, 0.5, 0.0726], ["C", 0.8333, 0.8333, 0.0726], ["C", 0.6667, 1.0, 0.0726], ["C", 0.8333, 0.3333, 0.0726], ["C", 0.0, 0.6667, 0.0726], ["C", 0.0, 0.1667, 0.0726], ["Si", 0.1667, 0.5, 0.1164], ["Si", 0.3333, 0.8333, 0.1164], ["Si", 0.1667, 1.0, 0.1164], ["Si", 0.3333, 0.3333, 0.1164], ["Si", 0.5, 0.6667, 0.1164], ["Si", 0.5, 0.1667, 0.1164], ["Si", 0.6667, 0.5, 0.1164], ["Si", 0.8333, 0.8333, 0.1164], ["Si", 0.6667, 1.0, 0.1164], ["Si", 0.8333, 0.3333, 0.1164], ["Si", 0.0, 0.6667, 0.1164], ["Si", 0.0, 0.1667, 0.1164], ["C", 0.1667, 0.6667, 0.131], ["C", 0.3333, 0.0, 0.131], ["C", 0.1667, 0.1667, 0.131], ["C", 0.3333, 0.5, 0.131], ["C", 0.5, 0.8333, 0.131], ["C", 0.5, 0.3333, 0.131], ["C", 0.6667, 0.6667, 0.131], ["C", 0.8333, 0.0, 0.131], ["C", 0.6667, 0.1667, 0.131], ["C", 0.8333, 0.5, 0.131], ["C", 0.0, 0.8333, 0.131], ["C", 0.0, 0.3333, 0.131], ["Si", 0.1667, 0.6667, 0.1746], ["Si", 0.3333, 0.0, 0.1746], ["Si", 0.1667, 0.1667, 0.1746], ["Si", 0.3333, 0.5, 0.1746], ["Si", 0.5, 0.8333, 0.1746], ["Si", 0.5, 0.3333, 0.1746], ["Si", 0.6667, 0.6667, 0.1746], ["Si", 0.8333, 0.0, 0.1746], ["Si", 0.6667, 0.1667, 0.1746], ["Si", 0.8333, 0.5, 0.1746], ["Si", 0.0, 0.8333, 0.1746], ["Si", 0.0, 0.3333, 0.1746], ["C", 1.0, 0.5, 0.189], ["C", 0.1667, 0.8333, 0.189], ["C", 0.0, 0.0, 0.189], ["C", 0.1667, 0.3333, 0.189], ["C", 0.3333, 0.6667, 0.189], ["C", 0.3333, 0.1667, 0.189], ["C", 0.5, 0.5, 0.189], ["C", 0.6667, 0.8333, 0.189], ["C", 0.5, 1.0, 0.189], ["C", 0.6667, 0.3333, 0.189], ["C", 0.8333, 0.6667, 0.189], ["C", 0.8333, 0.1667, 0.189], ["Si", 1.0, 0.5, 0.2328], ["Si", 0.1667, 0.8333, 0.2328], ["Si", 0.0, 0.0, 0.2328], ["Si", 0.1667, 0.3333, 0.2328], ["Si", 0.3333, 0.6667, 0.2328], ["Si", 0.3333, 0.1667, 0.2328], ["Si", 0.5, 0.5, 0.2328], ["Si", 0.6667, 0.8333, 0.2328], ["Si", 0.5, 1.0, 0.2328], ["Si", 0.6667, 0.3333, 0.2328], ["Si", 0.8333, 0.6667, 0.2328], ["Si", 0.8333, 0.1667, 0.2328], ["C", 0.1667, 0.6667, 0.2474], ["C", 0.3333, 0.0, 0.2474], ["C", 0.1667, 0.1667, 0.2474], ["C", 0.3333, 0.5, 0.2474], ["C", 0.5, 0.8333, 0.2474], ["C", 0.5, 0.3333, 0.2474], ["C", 0.6667, 0.6667, 0.2474], ["C", 0.8333, 0.0, 0.2474], ["C", 0.6667, 0.1667, 0.2474], ["C", 0.8333, 0.5, 0.2474], ["C", 0.0, 0.8333, 0.2474], ["C", 0.0, 0.3333, 0.2474], ["H", 0.1667, 0.6667, 0.2721], ["H", 0.3333, 0.0, 0.2721], ["H", 0.1667, 0.1667, 0.2721], ["H", 0.3333, 0.5, 0.2721], ["H", 0.5, 0.8333, 0.2721], ["H", 0.5, 0.3333, 0.2721], ["H", 0.6667, 0.6667, 0.2721], ["H", 0.8333, 0.0, 0.2721], ["H", 0.6667, 0.1667, 0.2721], ["H", 0.8333, 0.5, 0.2721], ["H", 0.0, 0.8333, 0.2721], ["H", 0.0, 0.3333, 0.2721], ["O", 0.4764, 0.1514, 0.7181], ["O", 0.5578, 0.0292, 0.8335], ["Ti", 0.4207, 0.322, 0.8062], ["O", 0.0281, 0.8515, 0.9044], ["Ti", 0.1527, 0.8178, 0.8762], ["O", 0.1708, 0.9676, 0.7235], ["O", 0.8792, 0.0275, 0.9104], ["Mg", 0.6669, 0.2575, 0.8366], ["O", 0.6712, 0.3354, 0.6723], ["O", 0.5137, 0.4758, 0.8569], ["Ti", 0.0241, 0.1772, 0.9339], ["O", 0.1898, 0.5046, 0.7345], ["O", 0.8392, 0.6675, 0.9628], ["O", 0.8234, 0.3645, 0.7294], ["Ti", 0.589, 0.628, 0.8183], ["O", 0.1424, 0.4749, 0.8517], ["O", 0.6595, 0.4822, 0.7185], ["O", 0.321, 0.8453, 0.8558], ["O", 0.2316, 0.2681, 0.8369], ["Mg", 0.3246, 0.1228, 0.7545], ["Mg", 0.9833, 0.3536, 0.7514], ["O", 0.9013, 0.5858, 0.7861], ["O", 0.4762, 0.8134, 0.904], ["O", 0.849, 0.4751, 0.9109], ["Ti", 0.0165, 0.7542, 0.7654], ["O", 0.3203, 0.4993, 0.9102], ["Mg", 0.6204, 0.956, 0.9363], ["O", 0.9841, 0.4922, 0.9622], ["O", 0.65, 0.4888, 0.8076], ["Ti", 0.843, 0.5009, 0.7013], ["O", 0.1519, 0.8447, 0.9606], ["Ti", 0.296, 0.6809, 0.76], ["O", 0.7357, 0.2502, 0.794], ["O", 0.0296, 0.313, 0.7937], ["Ti", 0.2022, 0.4271, 0.8202], ["O", 0.7619, 0.0295, 0.7795], ["Mg", 0.348, 0.359, 0.9371], ["O", 0.5001, 0.7202, 0.8382], ["O", 0.6651, 0.9882, 0.7196], ["Ti", 0.8636, 0.1699, 0.8099], ["O", 0.509, 0.4862, 0.6713], ["O", 0.4571, 0.2119, 0.839], ["O", 0.6664, 0.8345, 0.9621], ["Ti", 0.6584, 0.855, 0.7572], ["O", 0.1781, 0.1774, 0.9127], ["Mg", 0.9898, 0.4861, 0.8751], ["O", 0.1816, 0.982, 0.8457], ["O", 0.2419, 0.5884, 0.7943], ["Ti", 0.4898, 0.3303, 0.7002], ["O", 0.8482, 0.1741, 0.962], ["Ti", 0.8367, 0.3422, 0.9372], ["Ti", 0.1048, 0.062, 0.8165], ["Mg", 0.3377, 0.266, 0.874], ["O", 0.4877, 0.8336, 0.7713], ["O", 0.4053, 0.4873, 0.8019], ["O", 0.4959, 0.9963, 0.6704], ["Ti", 0.3268, 0.9788, 0.6983], ["O", 0.7636, 0.4515, 0.8563], ["O", 0.993, 0.9925, 0.6712], ["Mg", 0.7089, 0.4026, 0.7697], ["O", 0.3562, 0.8456, 0.7175], ["O", 0.3089, 0.0097, 0.907], ["Ti", 0.1708, 0.997, 0.9314], ["O", 0.3545, 0.1667, 0.6703], ["O", 0.3366, 0.311, 0.722], ["O", 0.5034, 0.502, 0.9629], ["O", 0.183, 0.7611, 0.7648], ["O", 0.6751, 0.3177, 0.9614], ["Mg", 0.4968, 0.1623, 0.9333], ["O", 0.3731, 0.0134, 0.7894], ["Mg", 0.8635, 0.0431, 0.7002], ["O", 0.8424, 0.2435, 0.8504], ["Ti", 0.3683, 0.0122, 0.8298], ["O", 0.7062, 0.6601, 0.9025], ["O", 0.8383, 0.6772, 0.6717], ["O", 0.7119, 0.9511, 0.868], ["O", 0.1646, 0.8556, 0.6706], ["O", 0.9669, 0.2989, 0.9099], ["Mg", 0.9893, 0.6659, 0.9357], ["O", 0.6621, 0.8282, 0.6706], ["Mg", 0.6635, 0.6624, 0.6981], ["O", 0.3632, 0.6861, 0.6704], ["Mg", 0.6699, 0.1645, 0.6992], ["O", 0.1466, 0.6683, 0.9039], ["O", 0.2318, 0.1758, 0.7863], ["Ti", 0.6377, 0.4829, 0.8853], ["O", 0.6755, 0.7314, 0.7827], ["Ti", 0.5134, 0.8613, 0.8605], ["O", 0.4962, 0.2919, 0.772], ["O", 0.957, 0.6791, 0.7227], ["Mg", 0.5736, 0.0426, 0.7848], ["Mg", 0.6717, 0.6683, 0.9454], ["O", 0.785, 0.7266, 0.841], ["O", 0.8205, 0.1612, 0.6713], ["Ti", 0.8424, 0.6037, 0.8277], ["Ti", 0.1909, 0.3541, 0.7126], ["O", 0.3334, 0.1644, 0.9608], ["O", 0.9734, 0.5035, 0.6721], ["O", 0.3269, 0.67, 0.9615], ["O", 0.9441, 0.0659, 0.828], ["Ti", 0.9955, 0.856, 0.7005], ["O", 0.019, 0.6778, 0.8513], ["O", 0.8507, 0.8597, 0.7213], ["O", 0.0171, 0.2175, 0.7246], ["O", 0.6792, 0.1496, 0.9103], ["Ti", 0.5038, 0.823, 0.6978], ["Ti", 0.3103, 0.6501, 0.9194], ["O", 0.5045, 0.0111, 0.9615], ["O", 0.1643, 0.3228, 0.9625], ["O", 0.5313, 0.7063, 0.7243], ["O", 0.4952, 0.3277, 0.9076], ["Ti", 0.8113, 0.1346, 0.8859], ["Mg", 0.8301, 0.8494, 0.8822], ["O", 0.0196, 0.023, 0.9614], ["O", 0.0267, 0.8945, 0.7899], ["O", 0.1758, 0.3483, 0.6709]]}, "structure_after_r2scan": {"lattice_angstrom": [[9.228, 5.328, 0.0], [-9.228, 5.328, 0.0], [0.0, 0.0, 43.264]], "sites_fractional": [["Si", 0.996, 0.4994, 0.6347], ["Si", 0.1655, 0.8344, 0.6327], ["Si", 0.9992, 0.9993, 0.6332], ["Si", 0.1669, 0.3351, 0.6334], ["Si", 0.3367, 0.6678, 0.6333], ["Si", 0.3352, 0.1655, 0.6329], ["Si", 0.499, 0.496, 0.6335], ["Si", 0.666, 0.8325, 0.6327], ["Si", 0.4994, 0.9987, 0.632], ["Si", 0.6666, 0.3326, 0.6335], ["Si", 0.8331, 0.6673, 0.6333], ["Si", 0.8316, 0.1658, 0.6343], ["C", 0.166, 0.6658, 0.6204], ["C", 0.3327, 0.9986, 0.6182], ["C", 0.1671, 0.1667, 0.6198], ["C", 0.3343, 0.4998, 0.6191], ["C", 0.5011, 0.8341, 0.6179], ["C", 0.5005, 0.332, 0.6186], ["C", 0.6656, 0.665, 0.6192], ["C", 0.8335, 0.0002, 0.6191], ["C", 0.6662, 0.1669, 0.619], ["C", 0.8317, 0.5002, 0.6191], ["C", 0.9989, 0.8329, 0.6186], ["C", 0.9989, 0.3339, 0.6199], ["Si", 0.1663, 0.6661, 0.5758], ["Si", 0.3332, 0.9997, 0.5749], ["Si", 0.1666, 0.1666, 0.5756], ["Si", 0.3337, 0.5, 0.5754], ["Si", 0.5003, 0.8335, 0.5748], ["Si", 0.5002, 0.3331, 0.5751], ["Si", 0.6663, 0.6661, 0.5753], ["Si", 0.8333, 0.0001, 0.5754], ["Si", 0.6666, 0.1668, 0.5753], ["Si", 0.8328, 0.4999, 0.5754], ["Si", 0.9995, 0.8331, 0.5751], ["Si", 0.9996, 0.3335, 0.5758], ["C", 0.1667, 0.5, 0.5608], ["C", 0.3333, 0.8333, 0.5608], ["C", 0.1667, 1.0, 0.5608], ["C", 0.3333, 0.3333, 0.5608], ["C", 0.5, 0.6667, 0.5608], ["C", 0.5, 0.1667, 0.5608], ["C", 0.6667, 0.5, 0.5608], ["C", 0.8333, 0.8333, 0.5608], ["C", 0.6667, 1.0, 0.5608], ["C", 0.8333, 0.3333, 0.5608], ["C", 0.0, 0.6667, 0.5608], ["C", 0.0, 0.1667, 0.5608], ["Si", 0.1667, 0.5, 0.517], ["Si", 0.3333, 0.8333, 0.517], ["Si", 0.1667, 1.0, 0.517], ["Si", 0.3333, 0.3333, 0.517], ["Si", 0.5, 0.6667, 0.517], ["Si", 0.5, 0.1667, 0.517], ["Si", 0.6667, 0.5, 0.517], ["Si", 0.8333, 0.8333, 0.517], ["Si", 0.6667, 1.0, 0.517], ["Si", 0.8333, 0.3333, 0.517], ["Si", 0.0, 0.6667, 0.517], ["Si", 0.0, 0.1667, 0.517], ["C", 0.1667, 0.6667, 0.5024], ["C", 0.3333, 0.0, 0.5024], ["C", 0.1667, 0.1667, 0.5024], ["C", 0.3333, 0.5, 0.5024], ["C", 0.5, 0.8333, 0.5024], ["C", 0.5, 0.3333, 0.5024], ["C", 0.6667, 0.6667, 0.5024], ["C", 0.8333, 0.0, 0.5024], ["C", 0.6667, 0.1667, 0.5024], ["C", 0.8333, 0.5, 0.5024], ["C", 0.0, 0.8333, 0.5024], ["C", 0.0, 0.3333, 0.5024], ["Si", 0.1667, 0.6667, 0.4588], ["Si", 0.3333, 0.0, 0.4588], ["Si", 0.1667, 0.1667, 0.4588], ["Si", 0.3333, 0.5, 0.4588], ["Si", 0.5, 0.8333, 0.4588], ["Si", 0.5, 0.3333, 0.4588], ["Si", 0.6667, 0.6667, 0.4588], ["Si", 0.8333, 0.0, 0.4588], ["Si", 0.6667, 0.1667, 0.4588], ["Si", 0.8333, 0.5, 0.4588], ["Si", 0.0, 0.8333, 0.4588], ["Si", 0.0, 0.3333, 0.4588], ["C", 1.0, 0.5, 0.4444], ["C", 0.1667, 0.8333, 0.4444], ["C", 0.0, 0.0, 0.4444], ["C", 0.1667, 0.3333, 0.4444], ["C", 0.3333, 0.6667, 0.4444], ["C", 0.3333, 0.1667, 0.4444], ["C", 0.5, 0.5, 0.4444], ["C", 0.6667, 0.8333, 0.4444], ["C", 0.5, 1.0, 0.4444], ["C", 0.6667, 0.3333, 0.4444], ["C", 0.8333, 0.6667, 0.4444], ["C", 0.8333, 0.1667, 0.4444], ["Si", 1.0, 0.5, 0.4006], ["Si", 0.1667, 0.8333, 0.4006], ["Si", 0.0, 0.0, 0.4006], ["Si", 0.1667, 0.3333, 0.4006], ["Si", 0.3333, 0.6667, 0.4006], ["Si", 0.3333, 0.1667, 0.4006], ["Si", 0.5, 0.5, 0.4006], ["Si", 0.6667, 0.8333, 0.4006], ["Si", 0.5, 1.0, 0.4006], ["Si", 0.6667, 0.3333, 0.4006], ["Si", 0.8333, 0.6667, 0.4006], ["Si", 0.8333, 0.1667, 0.4006], ["C", 0.1667, 0.6667, 0.386], ["C", 0.3333, 0.0, 0.386], ["C", 0.1667, 0.1667, 0.386], ["C", 0.3333, 0.5, 0.386], ["C", 0.5, 0.8333, 0.386], ["C", 0.5, 0.3333, 0.386], ["C", 0.6667, 0.6667, 0.386], ["C", 0.8333, 0.0, 0.386], ["C", 0.6667, 0.1667, 0.386], ["C", 0.8333, 0.5, 0.386], ["C", 0.0, 0.8333, 0.386], ["C", 0.0, 0.3333, 0.386], ["H", 0.1667, 0.6667, 0.3613], ["H", 0.3333, 0.0, 0.3613], ["H", 0.1667, 0.1667, 0.3613], ["H", 0.3333, 0.5, 0.3613], ["H", 0.5, 0.8333, 0.3613], ["H", 0.5, 0.3333, 0.3613], ["H", 0.6667, 0.6667, 0.3613], ["H", 0.8333, 0.0, 0.3613], ["H", 0.6667, 0.1667, 0.3613], ["H", 0.8333, 0.5, 0.3613], ["H", 0.0, 0.8333, 0.3613], ["H", 0.0, 0.3333, 0.3613], ["Si", 0.9981, 0.4971, 0.0008], ["Si", 0.1649, 0.835, 0.9992], ["Si", 0.0018, 0.001, 0.0002], ["Si", 0.1667, 0.3318, 0.0008], ["Si", 0.3324, 0.665, 0.9991], ["Si", 0.333, 0.1643, 0.9999], ["Si", 0.5005, 0.4992, 0.0005], ["Si", 0.6661, 0.8336, 0.9997], ["Si", 0.4991, 0.9996, 0.9993], ["Si", 0.6676, 0.3297, 1.0], ["Si", 0.8352, 0.6659, 0.0004], ["Si", 0.8361, 0.166, 0.0006], ["C", 0.1657, 0.6669, 0.0132], ["C", 0.3326, 0.9986, 0.0142], ["C", 0.1681, 0.1662, 0.015], ["C", 0.3331, 0.4996, 0.0143], ["C", 0.4986, 0.8323, 0.0138], ["C", 0.5007, 0.3312, 0.0139], ["C", 0.6676, 0.667, 0.0144], ["C", 0.8341, 0.999, 0.0142], ["C", 0.6678, 0.1645, 0.0146], ["C", 0.8323, 0.4977, 0.0148], ["C", 0.0001, 0.8341, 0.0146], ["C", 0.0012, 0.3332, 0.015], ["Si", 0.1665, 0.6669, 0.0576], ["Si", 0.3329, 0.9995, 0.0579], ["Si", 0.167, 0.1663, 0.0583], ["Si", 0.3332, 0.5, 0.058], ["Si", 0.4995, 0.833, 0.0577], ["Si", 0.5001, 0.3326, 0.0579], ["Si", 0.6669, 0.6669, 0.058], ["Si", 0.8334, 0.9996, 0.058], ["Si", 0.6669, 0.1661, 0.0581], ["Si", 0.8327, 0.4992, 0.0582], ["Si", 0.0001, 0.8337, 0.0581], ["Si", 0.0001, 0.3333, 0.0584], ["C", 0.1667, 0.5, 0.0726], ["C", 0.3333, 0.8333, 0.0726], ["C", 0.1667, 1.0, 0.0726], ["C", 0.3333, 0.3333, 0.0726], ["C", 0.5, 0.6667, 0.0726], ["C", 0.5, 0.1667, 0.0726], ["C", 0.6667, 0.5, 0.0726], ["C", 0.8333, 0.8333, 0.0726], ["C", 0.6667, 1.0, 0.0726], ["C", 0.8333, 0.3333, 0.0726], ["C", 0.0, 0.6667, 0.0726], ["C", 0.0, 0.1667, 0.0726], ["Si", 0.1667, 0.5, 0.1164], ["Si", 0.3333, 0.8333, 0.1164], ["Si", 0.1667, 1.0, 0.1164], ["Si", 0.3333, 0.3333, 0.1164], ["Si", 0.5, 0.6667, 0.1164], ["Si", 0.5, 0.1667, 0.1164], ["Si", 0.6667, 0.5, 0.1164], ["Si", 0.8333, 0.8333, 0.1164], ["Si", 0.6667, 1.0, 0.1164], ["Si", 0.8333, 0.3333, 0.1164], ["Si", 0.0, 0.6667, 0.1164], ["Si", 0.0, 0.1667, 0.1164], ["C", 0.1667, 0.6667, 0.131], ["C", 0.3333, 0.0, 0.131], ["C", 0.1667, 0.1667, 0.131], ["C", 0.3333, 0.5, 0.131], ["C", 0.5, 0.8333, 0.131], ["C", 0.5, 0.3333, 0.131], ["C", 0.6667, 0.6667, 0.131], ["C", 0.8333, 0.0, 0.131], ["C", 0.6667, 0.1667, 0.131], ["C", 0.8333, 0.5, 0.131], ["C", 0.0, 0.8333, 0.131], ["C", 0.0, 0.3333, 0.131], ["Si", 0.1667, 0.6667, 0.1746], ["Si", 0.3333, 0.0, 0.1746], ["Si", 0.1667, 0.1667, 0.1746], ["Si", 0.3333, 0.5, 0.1746], ["Si", 0.5, 0.8333, 0.1746], ["Si", 0.5, 0.3333, 0.1746], ["Si", 0.6667, 0.6667, 0.1746], ["Si", 0.8333, 0.0, 0.1746], ["Si", 0.6667, 0.1667, 0.1746], ["Si", 0.8333, 0.5, 0.1746], ["Si", 0.0, 0.8333, 0.1746], ["Si", 0.0, 0.3333, 0.1746], ["C", 1.0, 0.5, 0.189], ["C", 0.1667, 0.8333, 0.189], ["C", 0.0, 0.0, 0.189], ["C", 0.1667, 0.3333, 0.189], ["C", 0.3333, 0.6667, 0.189], ["C", 0.3333, 0.1667, 0.189], ["C", 0.5, 0.5, 0.189], ["C", 0.6667, 0.8333, 0.189], ["C", 0.5, 1.0, 0.189], ["C", 0.6667, 0.3333, 0.189], ["C", 0.8333, 0.6667, 0.189], ["C", 0.8333, 0.1667, 0.189], ["Si", 1.0, 0.5, 0.2328], ["Si", 0.1667, 0.8333, 0.2328], ["Si", 0.0, 0.0, 0.2328], ["Si", 0.1667, 0.3333, 0.2328], ["Si", 0.3333, 0.6667, 0.2328], ["Si", 0.3333, 0.1667, 0.2328], ["Si", 0.5, 0.5, 0.2328], ["Si", 0.6667, 0.8333, 0.2328], ["Si", 0.5, 1.0, 0.2328], ["Si", 0.6667, 0.3333, 0.2328], ["Si", 0.8333, 0.6667, 0.2328], ["Si", 0.8333, 0.1667, 0.2328], ["C", 0.1667, 0.6667, 0.2474], ["C", 0.3333, 0.0, 0.2474], ["C", 0.1667, 0.1667, 0.2474], ["C", 0.3333, 0.5, 0.2474], ["C", 0.5, 0.8333, 0.2474], ["C", 0.5, 0.3333, 0.2474], ["C", 0.6667, 0.6667, 0.2474], ["C", 0.8333, 0.0, 0.2474], ["C", 0.6667, 0.1667, 0.2474], ["C", 0.8333, 0.5, 0.2474], ["C", 0.0, 0.8333, 0.2474], ["C", 0.0, 0.3333, 0.2474], ["H", 0.1667, 0.6667, 0.2721], ["H", 0.3333, 0.0, 0.2721], ["H", 0.1667, 0.1667, 0.2721], ["H", 0.3333, 0.5, 0.2721], ["H", 0.5, 0.8333, 0.2721], ["H", 0.5, 0.3333, 0.2721], ["H", 0.6667, 0.6667, 0.2721], ["H", 0.8333, 0.0, 0.2721], ["H", 0.6667, 0.1667, 0.2721], ["H", 0.8333, 0.5, 0.2721], ["H", 0.0, 0.8333, 0.2721], ["H", 0.0, 0.3333, 0.2721], ["O", 0.4753, 0.1489, 0.7184], ["O", 0.5532, 0.0186, 0.8339], ["Ti", 0.4141, 0.3104, 0.8069], ["O", 0.0281, 0.8417, 0.9048], ["Ti", 0.1463, 0.8038, 0.8766], ["O", 0.1691, 0.9632, 0.7233], ["O", 0.8852, 0.0232, 0.909], ["Mg", 0.6608, 0.245, 0.8374], ["O", 0.6697, 0.333, 0.6725], ["O", 0.5061, 0.4745, 0.8571], ["Ti", 0.02, 0.1693, 0.9352], ["O", 0.1878, 0.4981, 0.7343], ["O", 0.8384, 0.6648, 0.963], ["O", 0.8201, 0.3593, 0.7296], ["Ti", 0.5869, 0.622, 0.8171], ["O", 0.143, 0.4633, 0.8518], ["O", 0.6559, 0.4779, 0.7186], ["O", 0.3183, 0.8397, 0.857], ["O", 0.2288, 0.2625, 0.8366], ["Mg", 0.3205, 0.1143, 0.7547], ["Mg", 0.9814, 0.3487, 0.7508], ["O", 0.8981, 0.5739, 0.787], ["O", 0.4648, 0.7925, 0.9037], ["O", 0.8496, 0.4686, 0.911], ["Ti", 0.0094, 0.7415, 0.7658], ["O", 0.3143, 0.4766, 0.9084], ["Mg", 0.5974, 0.9367, 0.9358], ["O", 0.9826, 0.4878, 0.9625], ["O", 0.6471, 0.4822, 0.8078], ["Ti", 0.8398, 0.4952, 0.701], ["O", 0.151, 0.8414, 0.9611], ["Ti", 0.295, 0.6755, 0.7592], ["O", 0.7301, 0.2407, 0.7949], ["O", 0.0243, 0.3069, 0.7935], ["Ti", 0.199, 0.4193, 0.819], ["O", 0.7583, 0.022, 0.7798], ["Mg", 0.3465, 0.3491, 0.9393], ["O", 0.497, 0.7145, 0.8366], ["O", 0.6635, 0.9846, 0.7197], ["Ti", 0.8592, 0.1628, 0.8099], ["O", 0.5064, 0.4836, 0.6715], ["O", 0.4556, 0.2033, 0.8379], ["O", 0.664, 0.8322, 0.9618], ["Ti", 0.6568, 0.8503, 0.7563], ["O", 0.1764, 0.1729, 0.9137], ["Mg", 0.9898, 0.4725, 0.8762], ["O", 0.1718, 0.9665, 0.8453], ["O", 0.243, 0.5832, 0.7937], ["Ti", 0.487, 0.3269, 0.7002], ["O", 0.8532, 0.1748, 0.9624], ["Ti", 0.8354, 0.3364, 0.9377], ["Ti", 0.0985, 0.0498, 0.8166], ["Mg", 0.3194, 0.3118, 0.8778], ["O", 0.4857, 0.8276, 0.771], ["O", 0.4028, 0.478, 0.8015], ["O", 0.4951, 0.9934, 0.6705], ["Ti", 0.3249, 0.9763, 0.698], ["O", 0.7525, 0.4387, 0.8567], ["O", 0.9911, 0.9887, 0.6715], ["Mg", 0.7034, 0.3927, 0.77], ["O", 0.3556, 0.8438, 0.7177], ["O", 0.3113, 0.0007, 0.9089], ["Ti", 0.1723, 0.9925, 0.9315], ["O", 0.3528, 0.1634, 0.6706], ["O", 0.3336, 0.3063, 0.7226], ["O", 0.5026, 0.5007, 0.9631], ["O", 0.1768, 0.7501, 0.7645], ["O", 0.6737, 0.3142, 0.9616], ["Mg", 0.4948, 0.1588, 0.9336], ["O", 0.3665, 0.0005, 0.7898], ["Mg", 0.8606, 0.0375, 0.6996], ["O", 0.838, 0.2329, 0.8509], ["Ti", 0.3621, 0.0045, 0.8302], ["O", 0.7036, 0.6526, 0.9027], ["O", 0.8369, 0.6736, 0.6721], ["O", 0.7031, 0.9384, 0.8699], ["O", 0.1632, 0.852, 0.6707], ["O", 0.9638, 0.2929, 0.9098], ["Mg", 0.9879, 0.6595, 0.9363], ["O", 0.661, 0.8261, 0.6707], ["Mg", 0.6612, 0.6587, 0.6978], ["O", 0.3608, 0.6822, 0.6705], ["Mg", 0.668, 0.1607, 0.6989], ["O", 0.1452, 0.6556, 0.9043], ["O", 0.2263, 0.1656, 0.7866], ["Ti", 0.6303, 0.4759, 0.885], ["O", 0.6736, 0.7255, 0.7818], ["Ti", 0.5081, 0.8509, 0.8602], ["O", 0.4912, 0.281, 0.7727], ["O", 0.952, 0.6722, 0.7234], ["Mg", 0.5684, 0.0332, 0.7853], ["Mg", 0.672, 0.6655, 0.9456], ["O", 0.7799, 0.7161, 0.8411], ["O", 0.8195, 0.1585, 0.6715], ["Ti", 0.8358, 0.591, 0.8284], ["Ti", 0.1874, 0.3473, 0.7125], ["O", 0.3323, 0.1613, 0.9614], ["O", 0.9722, 0.5, 0.6725], ["O", 0.3261, 0.6605, 0.961], ["O", 0.9401, 0.0576, 0.8283], ["Ti", 0.9921, 0.8502, 0.7004], ["O", 0.0123, 0.6612, 0.8522], ["O", 0.847, 0.8546, 0.7213], ["O", 0.0143, 0.2107, 0.7249], ["O", 0.6752, 0.1385, 0.9112], ["Ti", 0.5006, 0.8191, 0.6972], ["Ti", 0.3036, 0.6306, 0.9194], ["O", 0.5001, 0.0066, 0.9619], ["O", 0.1633, 0.32, 0.9628], ["O", 0.5276, 0.7019, 0.7241], ["O", 0.4898, 0.3262, 0.9079], ["Ti", 0.8086, 0.1258, 0.8867], ["Mg", 0.8257, 0.8402, 0.8818], ["O", 0.0155, 0.0182, 0.9618], ["O", 0.0201, 0.8839, 0.7899], ["O", 0.173, 0.3435, 0.671]]}, "definitions": "The barrier for holes is the channel's valence edge less the insulator's, and that for electrons is the insulator's conduction edge less the channel's. By our own rule, the glass's valence edge passes over one filled level for every 20 anions, which in oxides usually puts it 0.2 to 0.7 eV under the highest, and with nitrogen can put it further. Its conduction edge passes over up to as many empty levels that are spread over fewer than ten atoms.", "run_times": ["r²SCAN and HSE06 on the channel's crystal (8 atoms): 8 s on 16 vCPUs (Intel Xeon).", "melt, quench and vibrations of the glass with PET-MAD, 6 runs (112 atoms): 1,407 to 3,600 s each on 4 vCPUs (AMD EPYC, Intel Xeon).", "r²SCAN relaxation of the glass in the DFT code, 6 runs (112 atoms): 219 to 742 s each on 16 vCPUs (AMD EPYC, Intel Xeon).", "levels of the glass in the DFT code, once with HSE06 and twice with dielectric-dependent PBE0, 6 runs (112 atoms): 302 to 437 s each on 16 vCPUs (AMD EPYC).", "melt and quench of the insulator on the channel with PET-MAD, 10 runs (284 atoms): 1,394 to 3,606 s each on 16 vCPUs (AMD EPYC).", "r²SCAN relaxation of the stack in the DFT code, 10 runs (380 atoms): 196 to 665 s each on 16 vCPUs (AMD EPYC, Intel Xeon)."]}